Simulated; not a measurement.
{"material": "amorphous SiO₂/largely crystalline HfO₂ with an oxide layer of 75% Mo and 25% Ta", "family": "dipole layers between amorphous silica and largely crystalline hafnia", "design": {"dopant": "Ta", "codopant": "Mo", "share": 75}, "added_cations_1e14_per_cm2": {"Mo": 5.44, "Ta": 1.81}, "method": "Learned potentials made this structure. NEP89 quenched the two films, and PET-MAD relaxed them, and then, with every mass set to 25 u, melted the middle of the stack at 5000 K, held it at 3200 K for 4.5 ps, cooled it to 1400 K in 9 ps and then to 100 K, and relaxed it. r²SCAN at 500 eV (PAW, Γ point, dipole correction) then relaxed it for up to 12 steps, towards 0.12 eV/Å. Atoms tagged 0 stayed where the potentials put them, and those tagged 2 moved as one body. The undoped stacks' and crystalline oxides' values were calculated beforehand in the DFT code, with the same PAW files. A threshold shift is the vacuum step of a blank, which is the same stack with a layer of HfO₂, less this stack's.", "check_against_measurements": "This method missed its check: for six elements, differences between mean shifts were 0.32 V off, where 0.25 was allowed and predicting no change gives 0.44. That supports a large change's direction, and not its size. The other quantities are unchecked. No measured shift was compared for Mo.", "limits": "There is no silicon channel, gate metal or fixed charge, and the layer was put at the interface by hand. The potentials have no explicit long-range electrostatics. PET-MAD's energies favour large dipoles more than r²SCAN's do, so it probably exaggerates differences between layers. The slab's free faces can set its gap. The melt's height is fixed by an assumed volume for each oxide, which the added thickness mostly repeats.", "note": "This is one small glass. Its step scatters from glass to glass by 0.6 to 1.2 V, depending on the layer, so only the mean of many is a prediction. A state's shares are as the DFT code divides it among the atoms, and another division would give other shares.", "zero_of_the_shifts": "The blank only adds HfO₂ to HfO₂, which should shift nothing, yet its vacuum step lies 0.26 ± 0.05 V from that of the stack with no layer, for an unknown cause. So the zero of these shifts is unsure by about that much, and those from the blank were mostly more negative than the measured ones.", "threshold_shift_of_all_cells_V": {"mean": -0.42, "standard_error": 0.08, "cells": 127, "mean_from_the_stack_with_no_layer": -0.156}, "r2SCAN": {"vacuum_step_hafnia_less_silica_eV": -1.083, "slab_gap_eV": 2.169, "highest_filled_state_shares": {"O": 0.96, "Si": 0.0, "Hf": 0.04, "Ta": 0.0, "Mo": 0.0}, "lowest_empty_state_shares": {"O": 0.34, "Si": 0.01, "Hf": 0.01, "Ta": 0.0, "Mo": 0.64}, "threshold_shift_V": -0.442, "largest_force_left_eV_per_angstrom": 0.1, "dopants": {"Mo": {"effective_coordination_number": 4.14, "oxygen_bond_angstrom": 1.801, "share_of_its_oxygens_on_Si": 0.12, "share_of_its_oxygens_on_Hf": 0.46}, "Ta": {"effective_coordination_number": 4.76, "oxygen_bond_angstrom": 1.925, "share_of_its_oxygens_on_Si": 0.0, "share_of_its_oxygens_on_Hf": 0.5}}, "Si_O_Si_bridges": 46, "oxygens_on_one_Si": 4, "O_O_bonds": 0}, "structure_from_the_learned_potentials": {"cell_angstrom": [10.5, 10.5, 31.0], "elements": "O Si Si O O O Si O O O O Si O Si Si O Si Si O O O Si Si O O O O O O O O O Si O O O Si Si O O O Si O O O O Si O Si O Si O O O O Si O O Si Si O O Si Si O O Si O Si O O O Hf O O Hf O O Hf O O O Hf Hf Hf O O Hf O O Hf O O Hf O O O Hf O O O O O O Hf Hf O O O O O O O O O O O Hf Hf O O O O O O Hf Hf O O Hf O O Hf Hf Hf O O O O Hf O Hf Hf Hf O O O O O O O O O O O Ta O O O Mo O O Mo Mo O Mo Ta Mo O O O O O O Mo", "tags": "1101111001111010111110111011011110010100000000110000011001111100100100001221221122211221221112221111111221112112122212211121221222112222211112211111111111111111111111111111111", "positions_angstrom": [[1.215, 2.233, 9.672], [1.766, 8.002, 9.523], [0.545, 3.571, 9.017], [0.194, 1.863, 12.192], [0.138, 4.42, 10.348], [9.17, 2.407, 14.245], [4.91, 2.347, 11.785], [4.433, 6.752, 5.43], [5.133, 9.379, 5.926], [8.048, 9.084, 10.351], [4.844, 5.499, 9.657], [10.425, 4.93, 11.89], [6.73, 9.23, 12.705], [8.955, 9.348, 7.066], [5.455, 10.082, 12.197], [5.259, 4.156, 5.486], [0.226, 7.931, 11.972], [7.774, 8.372, 11.79], [1.412, 8.808, 12.662], [5.121, 2.024, 10.197], [8.813, 4.943, 12.088], [8.358, 6.497, 8.32], [2.627, 9.492, 11.815], [5.252, 3.911, 12.141], [3.354, 2.516, 12.331], [4.256, 7.725, 7.867], [8.804, 6.384, 9.861], [0.504, 6.384, 12.257], [6.817, 6.023, 8.244], [8.285, 3.837, 17.651], [9.242, 8.318, 12.495], [7.094, 6.892, 11.638], [5.879, 0.704, 9.569], [9.848, 2.943, 8.042], [9.446, 10.3, 8.28], [3.993, 9.569, 12.689], [4.066, 5.213, 5.864], [0.804, 1.22, 10.872], [5.896, 3.523, 7.896], [5.955, 1.586, 5.97], [10.474, 4.151, 5.753], [6.244, 3.152, 6.35], [1.408, 8.662, 8.103], [2.59, 8.597, 5.863], [10.284, 9.016, 6.141], [8.441, 7.936, 7.64], [7.874, 5.62, 10.982], [10.03, 0.282, 10.58], [6.064, 0.06, 6.584], [7.864, 3.404, 6.164], [1.165, 8.214, 6.57], [2.559, 4.74, 5.416], [1.379, 4.453, 7.919], [7.491, 0.971, 9.629], [2.135, 0.421, 11.265], [1.242, 4.994, 6.368], [0.971, 6.608, 6.399], [2.398, 6.537, 9.275], [0.188, 2.554, 13.602], [8.74, 10.418, 9.725], [5.45, 10.008, 10.575], [7.097, 4.408, 10.22], [9.262, 3.897, 6.828], [3.867, 6.323, 8.657], [2.915, 8.678, 10.444], [5.434, 0.229, 8.084], [4.122, 8.143, 6.269], [0.387, 8.084, 10.359], [6.134, 4.733, 8.957], [9.126, 5.378, 7.47], [7.634, 10.082, 6.427], [3.843, 5.244, 7.463], [2.681, 1.283, 18.259], [5.635, 7.694, 23.767], [5.634, 10.418, 23.574], [10.258, 3.578, 18.3], [9.135, 7.694, 23.766], [7.387, 5.208, 25.528], [2.163, 6.695, 21.138], [9.529, 2.447, 19.875], [9.137, 10.417, 23.574], [0.384, 2.767, 25.578], [9.135, 3.915, 25.155], [9.644, 4.656, 21.387], [7.243, 5.206, 18.795], [3.884, 5.209, 25.529], [9.133, 2.444, 23.766], [3.647, 4.778, 18.429], [3.884, 8.017, 25.581], [7.384, 2.766, 25.584], [9.15, 0.846, 20.937], [0.357, 0.776, 21.967], [7.434, 4.559, 20.78], [9.136, 9.164, 25.157], [0.386, 8.016, 25.58], [0.386, 10.459, 25.531], [5.585, 7.376, 15.071], [2.608, 3.095, 21.112], [3.976, 6.56, 21.95], [8.807, 10.306, 19.164], [7.22, 6.839, 21.937], [9.11, 9.05, 21.302], [1.767, 8.612, 20.925], [0.384, 5.209, 25.529], [2.136, 3.914, 25.155], [1.854, 3.466, 16.008], [0.701, 3.567, 21.638], [7.366, 1.275, 21.775], [7.385, 10.457, 25.531], [3.778, 1.191, 21.903], [3.645, 2.836, 19.265], [9.137, 5.168, 23.571], [4.456, 3.632, 21.655], [2.136, 10.417, 23.574], [5.636, 5.168, 23.573], [5.636, 2.443, 23.768], [7.336, 9.482, 16.589], [5.636, 3.915, 25.156], [7.384, 6.579, 24.055], [3.645, 2.962, 16.816], [1.628, 4.556, 17.769], [0.3, 6.294, 21.859], [2.136, 2.443, 23.766], [6.807, 2.26, 16.105], [3.885, 2.767, 25.581], [3.885, 1.328, 24.057], [5.55, 5.179, 21.475], [7.386, 8.016, 25.582], [2.134, 5.168, 23.572], [2.135, 9.164, 25.156], [9.697, 5.127, 19.451], [3.918, 10.127, 19.919], [0.384, 6.578, 24.054], [5.636, 9.165, 25.157], [0.384, 1.328, 24.056], [2.135, 7.695, 23.764], [3.885, 10.458, 25.532], [7.967, 7.255, 19.386], [10.186, 9.294, 16.862], [2.142, 10.416, 21.439], [2.525, 4.934, 20.198], [7.384, 1.329, 24.057], [3.884, 6.579, 24.055], [5.561, 0.744, 20.883], [5.664, 4.062, 17.927], [1.113, 2.083, 17.468], [10.221, 3.84, 16.167], [6.162, 1.544, 19.159], [1.297, 2.11, 14.648], [6.376, 9.403, 20.861], [2.846, 4.525, 14.466], [2.526, 4.92, 11.352], [4.195, 6.083, 13.136], [5.637, 1.155, 12.615], [3.771, 5.819, 16.597], [6.052, 8.11, 16.847], [7.955, 4.722, 15.002], [1.825, 1.398, 20.097], [6.884, 6.544, 17.238], [8.43, 3.299, 15.707], [9.134, 1.353, 16.824], [5.534, 8.547, 18.619], [3.429, 4.4, 12.65], [7.688, 8.191, 20.84], [5.557, 4.505, 14.979], [3.597, 8.777, 18.489], [5.504, 2.203, 17.475], [4.573, 5.849, 14.971], [4.422, 0.641, 17.353], [3.022, 7.195, 19.082], [2.15, 9.762, 18.118], [0.504, 4.091, 13.151], [4.037, 8.483, 16.751], [5.302, 5.723, 19.568], [8.887, 10.232, 17.361]]}, "structure_after_r2SCAN": {"cell_angstrom": [10.5, 10.5, 31.0], "elements": "O Si Si O O O Si O O O O Si O Si Si O Si Si O O O Si Si O O O O O O O O O Si O O O Si Si O O O Si O O O O Si O Si O Si O O O O Si O O Si Si O O Si Si O O Si O Si O O O Hf O O Hf O O Hf O O O Hf Hf Hf O O Hf O O Hf O O Hf O O O Hf O O O O O O Hf Hf O O O O O O O O O O O Hf Hf O O O O O O Hf Hf O O Hf O O Hf Hf Hf O O O O Hf O Hf Hf Hf O O O O O O O O O O O Ta O O O Mo O O Mo Mo O Mo Ta Mo O O O O O O Mo", "tags": "1101111001111010111110111011011110010100000000110000011001111100100100001221221122211221221112221111111221112112122212211121221222112222211112211111111111111111111111111111111", "positions_angstrom": [[1.221, 2.269, 9.725], [1.775, 7.986, 9.518], [0.545, 3.571, 9.017], [0.583, 1.716, 12.448], [0.284, 4.487, 10.347], [9.882, 2.48, 14.624], [5.006, 2.481, 11.77], [4.433, 6.752, 5.43], [5.133, 9.379, 5.926], [8.104, 9.144, 10.37], [4.84, 5.488, 9.659], [10.525, 4.94, 11.895], [6.741, 9.282, 12.678], [8.955, 9.348, 7.066], [5.455, 10.129, 12.184], [5.259, 4.156, 5.486], [0.245, 7.983, 11.987], [7.822, 8.423, 11.804], [1.448, 8.858, 12.648], [5.189, 2.11, 10.188], [8.905, 4.864, 12.057], [8.358, 6.497, 8.32], [2.675, 9.477, 11.77], [5.583, 3.922, 12.277], [3.462, 2.932, 12.178], [4.256, 7.725, 7.867], [8.846, 6.377, 9.847], [0.463, 6.433, 12.275], [6.817, 6.023, 8.244], [9.268, 3.929, 18.113], [9.281, 8.417, 12.527], [7.22, 6.907, 11.666], [5.891, 0.756, 9.553], [9.848, 2.943, 8.042], [9.446, 10.3, 8.28], [4.017, 9.559, 12.672], [4.066, 5.213, 5.864], [0.886, 1.251, 10.944], [5.896, 3.523, 7.896], [5.955, 1.586, 5.97], [10.474, 4.151, 5.753], [6.244, 3.152, 6.35], [1.408, 8.662, 8.103], [2.59, 8.597, 5.863], [10.284, 9.016, 6.141], [8.441, 7.936, 7.64], [7.949, 5.608, 10.993], [9.978, 0.506, 10.646], [6.064, 0.06, 6.584], [7.864, 3.404, 6.164], [1.165, 8.214, 6.57], [2.559, 4.74, 5.416], [1.379, 4.453, 7.919], [7.502, 1.011, 9.592], [2.231, 0.382, 11.111], [1.242, 4.994, 6.368], [0.971, 6.608, 6.399], [2.382, 6.509, 9.255], [0.761, 2.637, 13.726], [8.77, 10.489, 9.734], [5.452, 10.074, 10.564], [7.128, 4.433, 10.207], [9.262, 3.897, 6.828], [3.867, 6.323, 8.657], [2.96, 8.598, 10.442], [5.434, 0.229, 8.084], [4.122, 8.143, 6.269], [0.409, 8.142, 10.372], [6.134, 4.733, 8.957], [9.126, 5.378, 7.47], [7.634, 10.082, 6.427], [3.843, 5.244, 7.463], [3.676, 1.44, 18.517], [6.875, 7.919, 24.117], [6.874, 10.642, 23.924], [11.257, 3.629, 18.657], [10.374, 7.919, 24.116], [8.626, 5.433, 25.878], [3.38, 6.885, 21.478], [10.728, 2.372, 20.156], [10.377, 10.642, 23.924], [1.624, 2.992, 25.928], [10.375, 4.14, 25.505], [10.852, 4.877, 21.778], [8.21, 5.352, 19.119], [5.124, 5.433, 25.879], [10.373, 2.668, 24.116], [4.607, 5.01, 18.691], [5.124, 8.241, 25.931], [8.624, 2.991, 25.934], [10.353, 0.865, 21.339], [1.6, 0.943, 22.312], [8.552, 4.739, 21.097], [10.376, 9.389, 25.507], [1.625, 8.241, 25.93], [1.626, 10.684, 25.881], [6.606, 7.36, 15.35], [3.747, 3.269, 21.416], [5.192, 6.78, 22.296], [9.709, 10.355, 19.544], [8.54, 7.003, 22.277], [10.444, 9.138, 21.582], [2.902, 8.776, 21.299], [1.624, 5.434, 25.879], [3.375, 4.139, 25.505], [2.741, 3.464, 16.26], [1.849, 3.706, 22.021], [8.598, 1.413, 22.156], [8.624, 10.682, 25.881], [5.01, 1.371, 22.254], [4.704, 3.05, 19.47], [10.376, 5.393, 23.921], [5.525, 3.866, 22.04], [3.376, 10.642, 23.924], [6.875, 5.393, 23.922], [6.875, 2.668, 24.118], [8.449, 9.536, 16.806], [6.875, 4.14, 25.506], [8.624, 6.804, 24.405], [4.559, 2.866, 16.996], [2.653, 4.581, 18.024], [1.524, 6.478, 22.217], [3.375, 2.667, 24.116], [7.748, 2.357, 16.606], [5.125, 2.992, 25.931], [5.124, 1.553, 24.407], [6.703, 5.345, 21.84], [8.625, 8.241, 25.932], [3.374, 5.393, 23.922], [3.375, 9.389, 25.506], [10.956, 5.175, 19.843], [5.181, 10.08, 20.442], [1.624, 6.803, 24.404], [6.876, 9.389, 25.507], [1.623, 1.553, 24.406], [3.374, 7.919, 24.114], [5.125, 10.683, 25.882], [9.132, 7.3, 19.684], [11.281, 9.461, 17.347], [3.371, 10.557, 21.808], [3.592, 5.105, 20.512], [8.624, 1.553, 24.407], [5.124, 6.804, 24.404], [6.775, 0.795, 21.355], [6.573, 4.278, 18.151], [2.055, 2.096, 17.695], [11.123, 3.904, 16.511], [7.164, 1.778, 19.66], [2.002, 2.399, 14.695], [7.645, 9.463, 21.258], [3.503, 4.684, 14.709], [2.932, 5.626, 11.873], [5.002, 6.151, 13.398], [5.547, 1.202, 12.618], [4.692, 5.937, 16.814], [7.119, 8.209, 17.096], [8.796, 4.817, 15.48], [3.07, 1.507, 20.425], [7.937, 6.66, 17.546], [9.32, 3.384, 16.138], [10.097, 1.45, 17.223], [6.729, 8.694, 18.896], [3.854, 4.669, 12.88], [8.987, 8.304, 21.121], [6.362, 4.51, 15.13], [4.789, 8.954, 18.887], [6.444, 2.366, 17.981], [5.489, 5.93, 15.175], [5.492, 0.704, 17.897], [4.194, 7.335, 19.432], [3.302, 9.898, 18.582], [0.792, 4.127, 13.066], [5.139, 8.619, 17.113], [6.376, 5.841, 19.933], [9.889, 10.316, 17.738]]}, "run_times": ["melt and quench of 2 cells with the learned potential PET-MAD, 64 runs (175 atoms): 2,414 to 6,155 s each on 4 vCPUs (AMD EPYC, Intel Xeon).", "r²SCAN relaxation, 128 runs (175 atoms): 132 to 1,248 s each on 16 vCPUs (AMD EPYC, Intel Xeon).", "HSE06 single point, 4 runs (175 atoms): 655 to 1,782 s each on 16 vCPUs (AMD EPYC, Intel Xeon)."]}